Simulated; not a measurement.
{"formula": "Ti2FeNiIr2In2", "space_group": "P-4m2", "property": "electric field gradients and quadrupole couplings", "method": {"name": "r²SCAN", "program": "our DFT code", "known_error": "These runs use our DFT code's usual PAW data, as the ground state did."}, "notes": ["The gradients are for atoms at rest. Vzz is the tensor's principal value of largest size. A coupling is the size of eQVzz/h, for the isotope's tabulated quadrupole moment Q (Stone, IAEA, INDC(NDS)-0833, 2021). A site's number counts its element's sites in the structure's order.", "Spin–orbit coupling is left out, which can move the gradients at and beside Ir and In. In our tests it moved some heavy elements' by next to nothing, and Bi's in Bi₂Se₃ by over half.", "The gradients are those of the magnetic state, whose order, uneven filling of the orbitals or slight distortion can give a site a gradient or an asymmetry that the structure's symmetry forbids. Where it makes a site's atoms differ, the largest is given. An NQR line leaves out the hyperfine field of that order, which would split it.", "The remaining notes are on the crystal's structure and ground state.", "r²SCAN puts the magnetic metals Cr, Fe and Co too low in energy beside many of their compounds, so one that has been made can seem unstable, most of all where that element is among its competing phases.", "r²SCAN can give a metal moments that are too large, or that the real one lacks, and can choose the wrong order."], "caution": "Some of these results are doubtful; see the notes after them.", "structure": {"cell": {"a": 4.4, "c": 6.258}, "sites": [["Ti", "2g", 0, 0.5, 0.2455], ["Fe", "1a", 0, 0, 0], ["Ni", "1c", 0.5, 0.5, 0.5], ["Ir", "1b", 0.5, 0.5, 0], ["Ir", "1d", 0, 0, 0.5], ["In", "2g", 0, 0.5, 0.7471]], "relaxed_in": "r²SCAN", "starting_structure": "a calculated one from the Open Quantum Materials Database"}, "values": {"sites": {"Ti": {"Vzz_1e21_V_per_m2": -0.88, "asymmetry": 0.85, "isotope": "49Ti", "quadrupole_coupling_size_MHz": 5.23, "highest_NQR_line_MHz": 1.04}, "Fe": {"Vzz_1e21_V_per_m2": -0.08, "asymmetry": 0.0}, "Ni": {"Vzz_1e21_V_per_m2": 0.35, "asymmetry": 0.0, "isotope": "61Ni", "quadrupole_coupling_size_MHz": 1.37, "highest_NQR_line_MHz": 0.683}, "Ir1": {"Vzz_1e21_V_per_m2": 8.6, "asymmetry": 0.0, "Vzz_axis": "along c", "isotope": "191Ir", "quadrupole_coupling_size_MHz": 170, "highest_NQR_line_MHz": 84.8}, "Ir2": {"Vzz_1e21_V_per_m2": -7.89, "asymmetry": 0.0, "Vzz_axis": "along c", "isotope": "191Ir", "quadrupole_coupling_size_MHz": 156, "highest_NQR_line_MHz": 77.8}, "In": {"Vzz_1e21_V_per_m2": -1.79, "asymmetry": 0.92, "isotope": "115In", "quadrupole_coupling_size_MHz": 33.4, "highest_NQR_line_MHz": 5.17}}}, "ground_state": {"method": "r²SCAN", "program": "our DFT code", "energy_above_hull_meV_per_atom": 106, "magnetic_order": "antiferromagnetic"}, "notes_on_the_results": {"notes": ["By Löwdin's projections in our DFT code, Ir1's d orbitals hold 8.12 electrons, and dxy + dx²−y² − (dxz + dyz)/2 − dz² is −0.02, with z along the axis of Vzz; Ir2's d orbitals hold 8.16 electrons, and dxy + dx²−y² − (dxz + dyz)/2 − dz² is +0.02, with z along the axis of Vzz. These counts move charge from anions to cations, so they compare only between sites with like neighbours, and to about 0.03 electron. A positive imbalance makes Vzz more positive, but uneven p orbitals, which aren't counted, often outweigh it.", "The gradient at Ir1 and Ir2 is less sure than the known error says.", "The gradient at Ni is less sure than the known error says. In our repeats of gradients over 0.3 × 10²¹ V/m² that passed our other checks, our DFT code's and VASP's sizes differed by over a quarter at 17 of 48 sites of Ni, against 4% of the sites of most other elements.", "At Ti, Fe, Ni and In, a coarser mesh of k-points may change the gradient by up to a quarter, or by 0.04 × 10²¹ V/m² where it is small.", "Where the asymmetry is near 1, Vzz's sign and axis say little."]}, "run_times": {"this_property": ["Our DFT code, r²SCAN single point with electric field gradients (16 atoms, 700 k-points, spin-polarised): 7.6 min on 16 vCPUs (Intel Xeon).", "Our DFT code, r²SCAN single point with electric field gradients on a coarser k-mesh as a check (16 atoms, 360 k-points, spin-polarised): 5.2 min on 4 vCPUs (Intel Xeon).", "Our DFT code, r²SCAN single point (16 atoms, 360 k-points, spin-polarised): 53 s on 16 vCPUs (Intel Xeon).", "Together these used 2.6 vCPU-hours."]}}